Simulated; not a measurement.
{"formula": "Sr2Ag4In5", "space_group": "Fmmm", "property": "relaxed structure and formation energy", "method": {"name": "r²SCAN", "program": "dft", "known_error": "On alloys and other crystals with few anions or none in our tests, it missed measured formation enthalpies by 0.05 eV per atom and volumes by 1.5% on average. Its competing phases and elements may have used any of our builds. Put on one zero, their energies agreed within 0.13 meV per atom in nine of ten, but about one magnetic run in fifty ended in another state."}, "notes": ["A learned potential took the relaxation's first steps, and DFT finished it. No distortion of lower symmetry was looked for, except any that an order of spins or orbitals brings, so the crystal may be unstable against one.", "The hull is built from a list of measured and predicted phases of these elements, in the same method. Most of those were relaxed by a learned potential and then loosely by DFT, which in a few left the potential's cell as it was.", "In our tests the cohesive energies of 22 transition metals missed by 0.4 eV per atom on average, and a compound carries its elements' errors in proportion.", "The states at the Fermi level are averaged over about 0.1 eV.", "A label such as In1 counts that element's sites, in the structure's order.", "The formation energy is relative to fcc Sr (ferromagnetic in r²SCAN, unlike the real metal; the moments lower that metal by about 8 meV per Sr atom), fcc Ag and tetragonal In.", "Our list of phases has no other structure of this formula, so none was compared."], "values": {"formation_energy_eV_per_atom": -0.277, "energy_above_hull_meV_per_atom": 83, "cohesive_energy_eV_per_atom": 2.74, "band_gap_eV": 0.0, "states_at_fermi_level_per_eV_per_atom": 0.36, "unenhanced_sommerfeld_coefficient_mJ_per_K2_per_mol_of_atoms": 0.84, "density_g_per_cm3": 6.99, "volume_Å3_per_atom": 25.49, "magnetic_order": "none", "dimensions_of_bonding": 3, "is_polar": false, "nearest_neighbours_Å": {"Ag–In": 2.79, "In–In": 3.0, "Sr–Ag": 3.41}, "neighbours": {"Sr": "6 Ag (4 at 3.41 and 2 at 3.66 Å) and 10 In (4 at 3.68, 4 at 3.79 and 2 at 3.83 Å)", "Ag": "5 In (2 at 2.79, 1 at 2.81 and 2 at 3.02 Å), 1 Ag at 3.01 Å and 3 Sr (2 at 3.41 and 1 at 3.66 Å)", "In1": "4 Ag at 2.81 Å, 4 In at 3.00 Å and 4 Sr at 3.83 Å [icosahedron]", "In2": "4 In (2 at 3.00 and 2 at 3.05 Å), 4 Ag at 3.02 Å and 4 Sr at 3.79 Å [icosahedron]", "In3": "4 Ag at 2.79 Å, 2 In at 3.05 Å and 4 Sr at 3.68 Å"}, "lowest_mixture_of_other_formulas": [{"formula": "SrIn2", "space_group": "P6_3/mmc", "share_of_atoms": 0.409, "formation_energy_eV_per_atom": -0.621, "structure_is_from": "the Materials Project"}, {"formula": "Ag7In", "space_group": "Fm-3m", "share_of_atoms": 0.364, "formation_energy_eV_per_atom": -0.032, "structure_is_from": "Alexandria"}, {"formula": "SrAgIn3", "space_group": "I4mm", "share_of_atoms": 0.227, "formation_energy_eV_per_atom": -0.415, "structure_is_by_analogy": true}], "energy_above_that_mixture_meV_per_atom": 83}, "structure": {"cell": {"a": 6.107, "b": 10.328, "c": 17.779}, "sites": [["Sr", "8i", 0, 0, 0.3701], ["Ag", "16m", 0, 0.1458, 0.1334], ["In", "4a", 0, 0, 0], ["In", "8e", 0.25, 0.25, 0], ["In", "8f", 0.25, 0.25, 0.25]], "relaxed_in": "r²SCAN", "before_relaxation": {"source": "a calculated one from the Alexandria database", "space_group": "Fmmm", "cell": {"a": 6.269, "b": 10.542, "c": 17.638}, "sites": [["Sr", "8i", 0, 0, 0.3725], ["Ag", "16m", 0, 0.1413, 0.135], ["In", "4a", 0, 0, 0], ["In", "8e", 0.25, 0.25, 0], ["In", "8f", 0.25, 0.25, 0.25]]}}, "notes_on_the_results": {"notes": ["No lower state came from starting with parallel spins."]}, "run_times": {"relaxation_and_ground_state": ["The learned potential PET-MAD, first guess at the structure, which DFT may not use (11 atoms): 14 s on 4 vCPUs (Intel Xeon).", "r²SCAN single point, 5 runs (11 atoms): from 17 s (135 k-points, light settings) to 44 s (300 k-points) on 4 vCPUs (Intel Xeon), summing to 2.4 min.", "r²SCAN relaxation (11 atoms, 135 k-points, 5 steps): 9 s on 16 vCPUs (Intel Xeon).", "r²SCAN single point with band energies (11 atoms, 189 k-points, bands at 147 k-points): 9 s on 16 vCPUs (AMD EPYC).", "Together these used 15 vCPU-minutes."]}}